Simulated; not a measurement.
{"formula": "(H3O)TcO4", "space_group": "P1", "property": "refractive index and optical absorption", "method": {"name": "r²SCAN+rVV10 by independent particles, moved to HSE06's gap, without excitons, local fields, phonons or spin–orbit coupling", "program": "dft", "known_error": "In our tests on three crystals of molecules or rare-gas atoms the refractive index was 6 to 9% too high, partly because their relaxed cells are denser than the measured ones."}, "notes": ["The onsets rest on HSE06's gap, which is too narrow in such crystals, and leave out excitons, which lower a real edge and so take back much of that error, or reverse it. In our two tests, that gap lay 0.3 and 0.4 eV above the measured edge of absorption.", "Coordinates of k are in the reciprocal axes of the conventional cell.", "The remaining notes are on the crystal's structure and ground state.", "In a crystal of molecules, the gap in r²SCAN+rVV10 was typically 35 to 45% narrower than by G₀W₀ in our tests."], "structure": {"cell": {"a": 5.746, "b": 6.048, "c": 6.914, "alpha": 64.68, "beta": 66.99, "gamma": 87.67}, "sites": [["Tc", "1a", 0, 0, 0], ["Tc", "1a", 0.2491, 0.7383, 0.5135], ["O", "1a", 0.0215, 0.1133, 0.1841], ["O", "1a", 0.2148, 0.6208, 0.3374], ["O", "1a", 0.2983, 0.9516, 0.8413], ["O", "1a", 0.3691, 0.5313, 0.7008], ["O", "1a", 0.4521, 0.0177, 0.343], ["O", "1a", 0.4851, 0.4637, 0.0441], ["O", "1a", 0.7198, 0.2251, 0.513], ["O", "1a", 0.799, 0.7301, 0.1592], ["O", "1a", 0.8856, 0.2126, 0.8102], ["O", "1a", 0.9598, 0.7864, 0.671], ["H", "1a", 0.383, 0.5449, 0.1447], ["H", "1a", 0.4304, 0.4931, 0.9142], ["H", "1a", 0.4642, 0.2818, 0.1505], ["H", "1a", 0.5515, 0.1124, 0.6262], ["H", "1a", 0.808, 0.2277, 0.6133], ["H", "1a", 0.8269, 0.166, 0.3951]], "relaxed_in": "r²SCAN+rVV10", "starting_structure": "a guess, made by putting other elements into another crystal's structure, and relaxing or resizing it with learned potentials"}, "values": {"refractive_index_at_long_wavelengths": 1.96, "electronic_permittivity": 3.84, "refractive_index_at_589_nm": 2.02, "refractive_index_at_589_nm_by_polarisation": {"along a": 2.01, "at 12° from b": 2.01, "at 27° from c": 2.06}, "birefringence_at_long_wavelengths": 0.045, "birefringence_at_589_nm": 0.05, "abbe_number": 21, "onset_of_direct_absorption_at_1_per_μm_eV": 4.72, "onset_above_band_gap_eV": 0.08, "onset_of_direct_absorption_at_10_per_μm_eV": 4.88, "direct_absorption_at_589_nm_per_μm": 0, "efficiency_of_an_ideal_solar_cell_0.5_μm_thick_by_direct_absorption_percent": 0.0}, "ground_state": {"method": "r²SCAN+rVV10", "program": "dft", "energy_above_hull_meV_per_atom": 0, "magnetic_order": "none"}, "notes_on_the_results": {"notes": ["Every transition is moved up by 1.05 eV, which makes the least direct gap 4.71 eV, as in HSE06. The band gap in HSE06 is 4.64 eV, and without phonons nothing is absorbed between the two.", "The transition across r²SCAN+rVV10's least direct gap, at a point near k = (0.01, −0.02, 0.43), is weak: its Kane energy 2|p|²/m is 0.17 eV, as a mean over polarisations. The first transition at that point whose mean Kane energy is 1 eV or more lies 0.23 eV higher.", "The polarisations' onsets lie close together: their spread, from where one reaches 1 per μm to where all do, is 0.06 eV.", "Up to 12 eV, the mean ε₂, smoothed by 0.1 eV, has peaks of 10 at 5.3 eV, 7.5 at 8.8 eV and 3.2 at 11.3 eV."]}, "run_times": {"this_property": ["HSE06 single point with band energies (18 atoms, 36 k-points, bands at 7 k-points): 54 s on 16 vCPUs (Intel Xeon).", "r²SCAN+rVV10 single point with independent-particle optics (18 atoms, 96 k-points, 48-point k-mesh for the optics, 105 bands, k·p interpolation between the k-points): 42 s on 16 vCPUs (Intel Xeon).", "r²SCAN+rVV10 single point with independent-particle optics (18 atoms, 96 k-points, 1 k-point for the optics, 39 empty bands): 49 s on 16 vCPUs (Intel Xeon).", "Together these used 39 vCPU-minutes."]}}